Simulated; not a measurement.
{"formula": "SnNb2O6", "space_group": "C2/c", "property": "point defect", "of": {"defect": "Nb vacancy"}, "method": {"name": "r²SCAN supercell at one k-point, searched from several starting structures in PBEsol, relaxed in VASP, given its energies by single points in our DFT code, corrected for its size, and set against HSE06's band edges", "program": "VASP 6.6.1 for the supercells' structures, with our DFT code for their energies, our DFT code for the band edges and the permittivity, and pydefect 0.10.1 for the correction", "known_error": "This sort of defect wasn't checked systematically, but donors' levels deeper than 0.1 eV were 0.4 eV from measured ones on average, and anion vacancies' 0.6 eV; formation energies were 0.5 eV off for Schottky and Frenkel pairs, nearly all in halides, and a like calculation of neutral oxygen vacancies was 0.8 eV off. All those tests but the oxygen vacancies' had VASP's energies for the supercells, and not our DFT code's. The cells weren't relaxed again in our DFT code, which would usually change the energies only slightly. A capture's relaxation and emission peak are more sensitive to that."}, "notes": ["Charges from +1 to −5 were calculated, in a supercell of 72 atoms whose images lie 10.4 Å apart. There, at one mean-value k-point, away from Γ, VASP relaxed 69 defect structures with PBEsol, and then, with r²SCAN, the best at each charge that the defect held. A relaxation stops, often at its first step in the second functional, once it is predicted to gain under 4 meV more in the first or 8 meV in the second, and that gain is counted. One that runs out of steps may have up to 50 meV left. The size correction (after Kumagai and Oba) uses a static permittivity of 20 to over 200 by axis.", "The remaining notes are on the crystal's structure and ground state.", "The gap in r²SCAN is typically 20 to 30% too narrow, by our tests."], "caution": "Some of these results are doubtful; see the notes after them.", "values": {"host_band_gap_eV": 2.5, "stable_charges": null, "transition_levels": [{"charges": "0/-1", "above_valence_band_eV": null, "below_conduction_band_eV": null}, {"charges": "-1/-3", "above_valence_band_eV": null, "below_conduction_band_eV": null}, {"charges": "-3/-5", "above_valence_band_eV": null, "below_conduction_band_eV": null}], "formation_energy_with_fermi_level_at_valence_band_top_eV": {"0": null, "-1": 5.24, "-2": null, "-3": 7.5, "-5": 10.97}, "formation_energy_with_fermi_level_in_mid_gap_eV": null, "growth_for_these_energies": {"favours_the_defect": "most", "chemical_potentials_from_elements_at_0_K_eV": {"Nb": -3.74}, "in_equilibrium_with": ["solid Nb₂O₅ from the Materials Project", "solid SnO₂ from the Materials Project"]}, "opposite_growth": {"chemical_potentials_from_elements_at_0_K_eV": {"Nb": -2.46}, "in_equilibrium_with": ["elemental Sn", "solid Nb₂O₅ from the Materials Project"], "adds_to_formation_energy_eV": 1.28}, "unpaired_electrons": {"0": null, "-1": 0, "-3": 0, "-5": 0}}, "structure": {"cell": {"a": 17.168, "b": 4.892, "c": 5.586, "beta": 91.4}, "sites": [["Sn", "4e", 0, 0.2273, 0.25], ["Nb", "8f", 0.1699, 0.2407, 0.6749], ["O", "8f", 0.0729, 0.0804, 0.5931], ["O", "8f", 0.1435, 0.4605, 0.9267], ["O", "8f", 0.2192, 0.0607, 0.3508]], "relaxed_in": "r²SCAN", "starting_structure": "a measured one from the Crystallography Open Database"}, "ground_state": {"method": "r²SCAN", "program": "our DFT code", "energy_above_hull_meV_per_atom": 0, "magnetic_order": "none"}, "notes_on_the_results": {"notes": ["Aligned by the mean electrostatic potential, HSE06's valence-band top lies 0.28 eV below r²SCAN's, and its conduction-band bottom 0.34 eV above r²SCAN's, whose gap is 1.89 eV with the supercell's settings. These values leave out spin–orbit coupling, which hardly changes the ground state's gap. Unless it is said below, a deep level stays put while those edges move, so its depth changes by that edge's shift.", "The formation energies and levels are from single points in our DFT code with r²SCAN, at the same k-point, on the structures that VASP relaxed: the perfect cell's and the defect's at charges of +1, 0, −1, −2, −3, −4 and −5, and also as the trapped hole distorts it. The elements' energies are our DFT code's too, as the chemical potentials are. The structures, the spins, the orbitals that decide which states count and the relaxation that follows a capture are VASP's. So are r²SCAN's own gap and band edges above, and the energy by which the perfect crystal traps a carrier, which therefore compares only roughly with the energies here.", "At a charge of −5, its 6 nearest O (at first 1.84 to 2.20 Å away) move about 0.15 Å outwards. At a charge of −3, one Sn atom nearby moves 2.9 Å, into the empty site, and then has 3 O at 2.06 to 2.20 Å. At a charge of −1, one Sn atom nearby moves 4.1 Å, into the empty site, and then has 5 O at 1.96 to 2.07 Å. At a charge of 0, with one unpaired electron and 64% of the atoms' spin on one Sn and one O, one Sn atom nearby moves 4.1 Å, into the empty site, and then has 5 O at 1.96 to 2.07 Å.", "At a charge of −3 or above, the vacancy's holes can bond the anions around it in many ways. So further starting structures brought those anions together, or moved one towards the empty site. The most promising new structures, if any, were also relaxed in r²SCAN, and count where it finds them clearly lower. A still lower one isn't ruled out. At a charge of −5 the correction for the cell's size is 1.6 eV. It takes the charge as a point, and hasn't been tested here at so high a charge, so what rests on that state is less sure than usual.", "O₂ is taken as no richer than at 1000 K and 1 bar, and all else is at 0 K. With the Fermi level near enough to the conduction-band bottom its energy is below zero, so it would form until it had pushed the Fermi level back.", "The size correction reaches 1.6 eV, so the energy at a charge of −5 is less sure. At a charge of −3, −1 and 0 it has in effect become Sn on Nb's site beside a vacancy of Sn. No barrier to that change was calculated, so a plain vacancy may persist, with other levels. Only the nearest neighbours are listed, so longer bonds may be left out. In such a compound of Nb, HSE06's gap may be too wide as well as too narrow, and the levels' depths err with it. The edges' error also passes into the formation energies of charged states, and of those with a shallow or localised carrier.", "Separate calculations, on this crystal or similar ones, suggest that, at a charge of +1 or −2, the vacancy may have a lower structure than this search found, in which an atom of another element has left its own site for the empty one. So the values that this is estimated to change most aren't given, and others may be off by some tenths of an eV. The other values and notes are for the structures that were found, which may persist behind a barrier that wasn't calculated.", "At some charges this defect may be lower with a carrier that traps itself beside it, since such a trap wasn't sought at every charge. So the values that this is likeliest to change aren't given, and the others are for the structures that were found."]}, "run_times": {"this_property": ["Our DFT code, r²SCAN single point, 10 runs: from 10 s (18 atoms, 36 k-points) to 1.9 min (71 atoms, 1 k-point, spin-polarised) on 4 vCPUs (Intel Xeon), summing to 10 min.", "Our DFT code, HSE06 single point with band energies (18 atoms, 36 k-points, bands at 3 k-points): 58 s on 16 vCPUs (AMD EPYC).", "Our DFT code, r²SCAN single point with band energies, 2 runs (18 atoms, 100 k-points): 18 s (bands at 4 k-points) and 35 s (bands at 14 k-points) on 4 vCPUs.", "Our DFT code, r²SCAN DFPT Γ-point phonons, permittivity and Born charges with their ground state (18 atoms, 72 k-points, further k-points of its own for the field's response): 53 s on 16 vCPUs (Intel Xeon).", "Our DFT code, r²SCAN DFPT Γ-point phonons with their ground state (18 atoms, 270 k-points): 3.0 min on 16 vCPUs (Intel Xeon).", "pydefect, finite-size charge corrections, 83 runs: 2 to 6 s each on 4 vCPUs, summing to 3.7 min.", "Its runs, timed or not, include those on the perfect crystal, and any on an element, but not those behind its hull of competing phases."]}}